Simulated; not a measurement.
{"formula": "Mg2NbN3", "space_group": "C2/c", "property": "point defect", "of": {"defect": "Nb on Mg's site"}, "method": {"name": "DD-RSH-CAM supercell at one k-point, with the atoms held where r²SCAN left them after a search in PBEsol, and corrected for its size", "program": "VASP 6.6.1, with our DFT code for the band gap and the permittivities, and pydefect 0.10.1 for the correction"}, "notes": ["Charges from +3 to +1 were calculated, in a supercell of 72 atoms whose images lie 9.5 Å apart. There, at one mean-value k-point, away from Γ, VASP relaxed eleven defect structures with PBEsol, and then, with r²SCAN, the best at each charge that the defect held. A relaxation stops, often at its first step in the second functional, once it is predicted to gain under 4 meV more in the first or 8 meV in the second, and that gain is counted. One that runs out of steps may have up to 50 meV left. The size correction (after Kumagai and Oba) uses a static permittivity of 11 to 76 by axis.", "Where Nb has a partly filled d or f shell, its levels are less sure, since its structures and spins come from semilocal functionals, and a hybrid too can misplace such a shell.", "Each charge's spin was chosen at a k-point that splits degenerate levels, and in PBEsol unless another came close there, so a higher one may be the true one. Only the nearest neighbours are listed, so longer bonds may be left out.", "The remaining notes are on the crystal's structure and ground state.", "The gap in r²SCAN is typically 20 to 30% too narrow, by our tests."], "caution": "Some of these results are doubtful; see the notes after them.", "values": {"host_band_gap_eV": 2.8, "stable_charges": [3, 2, 1, 0], "further_charges_may_be_stable": true, "transition_levels": [{"charges": "+3/+2", "above_valence_band_eV": 1.82, "below_conduction_band_eV": 0.98}, {"charges": "+2/+1", "above_valence_band_eV": 2.17, "below_conduction_band_eV": 0.63}, {"charges": "+1/0", "above_valence_band_eV": null, "below_conduction_band_eV": null}]}, "structure": {"cell": {"a": 9.485, "b": 6.153, "c": 5.7, "beta": 117.83}, "sites": [["Mg", "8f", 0.1649, 0.0806, 0.0772], ["Nb", "4e", 0, 0.4106, 0.25], ["N", "4e", 0, 0.0995, 0.25], ["N", "8f", 0.1563, 0.4303, 0.0736]], "relaxed_in": "r²SCAN", "starting_structure": "a calculated one from the Materials Project"}, "ground_state": {"method": "r²SCAN", "program": "our DFT code", "energy_above_hull_meV_per_atom": 0, "magnetic_order": "none"}, "notes_on_the_results": {"notes": ["VASP then ran DD-RSH-CAM on three of the defect's structures and on the perfect cell, with the atoms held. Those are the states that were stable in r²SCAN or might become so, with any other spin that lay lowest in PBEsol but that neither of the two could hold, and the hybrid hasn't tested any other charge. The valence-band top is the perfect cell's highest level, moved by r²SCAN's step from its k-point to the true top, and the gap of 2.8 eV is DD-RSH-CAM's by our DFT code. DD-RSH-CAM's share of exact exchange falls from 100% at short range to 17% at long range, which is the inverse of the crystal's electronic permittivity, and is half way between at 0.4 Å. Where a band edge is made of d levels whose shell isn't full, DD-RSH-CAM's gap can be far too wide: by 1 to 3 eV in the monoxides from MnO to NiO (Liu et al., 2020, J. Phys.: Condens. Matter 32, 015502). In our tests it is 0.7 eV too wide in TiO₂, whose shell is empty, and in LiCoO₂, whose cobalt has no moment, it is 6.5 eV where HSE06 gives 4.2.", "As the Fermi level rises through the gap, the defect's charge goes from +3 to +2, then +1, then 0. (+3/+2) lies 1.82 eV above the valence-band top and 0.98 eV below the conduction-band bottom. (+2/+1) lies 2.17 eV above the valence-band top and 0.63 eV below the conduction-band bottom. (+1/0) isn't settled: at a charge of 0, a further electron may well be held like the one before it, but this method can't show by how much. It isn't known whether the defect can turn negative.", "Counting from the valence-band top, the study from r²SCAN's energies, in HSE06's gap of 2.3 eV, has (+3/+2) at 1.47 eV; (+2/+1) at 1.82 eV; (+1/0) not settled. That puts (+3/+2) 0.84 eV and (+2/+1) 0.48 eV below HSE06's conduction-band bottom. Not all of that study's levels are settled.", "At a charge of +3, it has 5 N at 2.00 to 2.15 Å, where Mg had 5 N at 2.10 to 2.23 Å. At a charge of +2, with one unpaired electron and 55% of the atoms' spin on two Nb, it has 5 N at 2.00 to 2.16 Å, where Mg had 5 N at 2.10 to 2.23 Å. At a charge of +1, with two unpaired electrons and 35% of the atoms' spin on one Nb, it has 5 N at 2.04 to 2.20 Å, where Mg had 5 N at 2.10 to 2.23 Å.", "At a charge of +3, DD-RSH-CAM leaves a force of 0.7 eV/Å, net of any in the perfect cell, on an atom, so that state might gain up to some tenths of an eV by relaxing."], "on_the_method": {"known_error": "This sort of defect wasn't checked systematically, but donors' levels deeper than 0.1 eV were 0.4 eV from measured ones on average, and anion vacancies' 0.2 eV."}}, "run_times": {"this_property": ["Our DFT code, r²SCAN DFPT permittivity and Born charges with their ground state (12 atoms, 105 k-points, further k-points of its own for the field's response): 18 s on 4 vCPUs (Intel Xeon 6975P-C).", "Our DFT code, RPA@r²SCAN dielectric matrix at one q-point with its ground state (12 atoms, 4 k-points, 1,320 empty bands, 150 eV screening cutoff): 21 s on 16 vCPUs (Intel Xeon).", "Our DFT code, DD-RSH-CAM single point (12 atoms, 60 k-points): 35 s on 16 vCPUs (AMD EPYC).", "Our DFT code, DD-RSH-CAM's screened stand-in single point with band energies (12 atoms, 60 k-points, bands at 5 k-points): 35 s on 16 vCPUs (AMD EPYC).", "Our DFT code, r²SCAN single point (12 atoms, 60 k-points): 6 s on 4 vCPUs (Intel Xeon 6975P-C).", "Our DFT code, HSE06 single point with band energies (12 atoms, 60 k-points, bands at 5 k-points): 46 s on 16 vCPUs (AMD EPYC).", "Our DFT code, r²SCAN single point with band energies (12 atoms, 5×5×5 k-mesh, bands at 4 k-points): 9 s on 4 vCPUs (AMD EPYC).", "Our DFT code, r²SCAN DFPT Γ-point phonons, permittivity and Born charges with their ground state (12 atoms, 105 k-points, further k-points of its own for the field's response): 44 s on 16 vCPUs (Intel Xeon).", "pydefect, finite-size charge corrections, 18 runs: 2 to 3 s each on 4 vCPUs (AMD EPYC), summing to 44 s.", "Its runs, timed or not, include those on the perfect crystal, and the semilocal search for the defect's structures."]}}